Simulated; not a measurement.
{"formula": "Mg3Sb2", "space_group": "P-3m1", "property": "point defect", "of": {"defect": "interstitial Li"}, "method": {"name": "HSE06 supercell at one k-point, with the atoms held where r²SCAN+rVV10 left them after a search in PBEsol, and corrected for its size", "program": "VASP 6.6.1, with our DFT code for the band gap and the permittivities, and pydefect 0.10.1 for the correction", "known_error": "This sort of defect wasn't checked systematically, but donors' levels deeper than 0.1 eV were 0.3 eV from measured ones on average, and anion vacancies' 0.5 eV."}, "notes": ["Charges from +1 to −1 were calculated, in a supercell of 50 atoms whose images lie 10.7 Å apart. There, at one mean-value k-point, away from Γ, VASP relaxed eight defect structures with PBEsol, and then, with r²SCAN+rVV10, the best at each charge that the defect held. A relaxation stops, often at its first step in the second functional, once it is predicted to gain under 4 meV more in the first or 8 meV in the second, and that gain is counted. One that runs out of steps may have up to 50 meV left. The size correction (after Kumagai and Oba) uses a static permittivity of 25 to 27 by axis.", "Only its likeliest places were calculated, so a lower one may have been missed. Only the nearest neighbours are listed, so longer bonds may be left out.", "A shallow level's depth isn't the hybrid's own, since the model takes its mass and permittivity from the study in r²SCAN.", "The remaining notes are on the crystal's structure and ground state.", "A real form can lie above another if it is made at high pressure or temperature. DFT can also misrank two forms, as r²SCAN puts rutile above anatase, and hcp Co above bcc.", "Without spin–orbit coupling, a narrow gap in r²SCAN+rVV10 of a compound of Sb, Te, Hg or Tl can be too wide as well as too narrow.", "With spin–orbit coupling a gap in r²SCAN+rVV10 is usually too narrow, so it needn't be nearer the real one than the gap without."], "caution": "Some of these results are doubtful; see the notes after them.", "structure": {"cell": {"a": 4.554, "c": 7.216}, "sites": [["Mg", "1a", 0, 0, 0], ["Mg", "2d", "1/3", "2/3", 0.3666], ["Sb", "2d", "1/3", "2/3", 0.7721]], "relaxed_in": "r²SCAN+rVV10", "starting_structure": "a measured one from the Crystallography Open Database"}, "values": {"host_band_gap_eV": 0.62, "stable_charges": [1, 0], "transition_levels": [{"charges": "+1/0", "above_valence_band_eV": 0.62, "below_conduction_band_eV": 0.0, "kind": "shallow donor"}]}, "ground_state": {"method": "r²SCAN+rVV10", "program": "our DFT code", "energy_above_hull_meV_per_atom": 7, "magnetic_order": "none"}, "notes_on_the_results": {"notes": ["VASP then ran HSE06 on two of the defect's structures and on the perfect cell, with the atoms held. Those are the states that were stable in r²SCAN or might become so, and the hybrid hasn't tested any other charge. The valence-band top is the perfect cell's highest level, moved by r²SCAN's step from its k-point to the true top, and the gap of 0.6 eV is HSE06's by our DFT code. These values leave out spin–orbit coupling, which narrows the ground state's gap by 0.12 eV.", "As the Fermi level rises through the gap, the defect's charge goes from +1 to 0. (+1/0) is shallow: no deeper state of its electron was found, and a hydrogen-like model with a calculated band mass of 0.22 free-electron masses binds it by under 0.01 eV. No negative state was found to be stable in the gap.", "Counting from the valence-band top, the study from r²SCAN+rVV10's energies, in the same gap, has (+1/0) shallow, under 0.01 eV from the conduction-band bottom by a hydrogen-like model.", "At a charge of +1, it has 6 Mg at 2.93 to 2.95 Å and 6 Sb at 3.17 to 3.26 Å.", "In HSE06 some of the charge is in a band at a charge of 0, so that state is left out.", "These further numbers aren't settled. A state at a charge of 0 isn't counted, since some of the charge is in a band. If it is counted, then by HSE06's own states, at +1 and 0, (+1/0) lies 0.03 eV inside the conduction band. The energy of so spread an electron depends on the cell. At its one k-point, the perfect crystal's lowest empty level lies 0.25 eV above the conduction-band bottom, and the electron gains up to 0.10 eV by exchange with itself.", "The remaining notes are on the crystal's structure and ground state.", "The crystal lies 7 meV per atom above another structure of this formula, one from the Materials Project in space group Ia-3."]}, "run_times": {"this_property": ["Our DFT code, r²SCAN single point, 2 runs (5 atoms): 3 s (100 k-points) and 4 s (320 k-points) on 4 vCPUs (AMD EPYC).", "Our DFT code, r²SCAN single point with band energies, 4 runs (5 atoms): from 4 s (240 k-points, bands at 12 k-points) to 7 s (240 k-points, bands at 118 k-points) on 4 vCPUs (AMD EPYC), summing to 23 s.", "Our DFT code, HSE06 single point with band energies (5 atoms, 144 k-points, bands at 2 k-points): 33 s on 16 vCPUs (AMD EPYC).", "Our DFT code, r²SCAN DFPT Γ-point phonons, permittivity and Born charges with their ground state (5 atoms, 144 k-points, 1,152-point k-mesh for the density and further k-points of its own for the field's response): 46 s on 16 vCPUs (AMD EPYC).", "pydefect, finite-size charge corrections, 9 runs: 2 to 3 s each on 4 vCPUs (AMD EPYC), summing to 24 s.", "Its runs, timed or not, include those on the perfect crystal, and the semilocal search for the defect's structures."]}}